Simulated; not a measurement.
{"formula": "Pb2TiO4", "space_group": "Pnma", "property": "pair of antisites", "of": {"defect": "Pb and Ti on each other's sites", "charge": 0}, "method": {"name": "r²SCAN supercell, relaxed in a fixed cell", "program": "dft", "known_error": "It wasn't checked against measurement; in our tests larger cells changed it by up to 0.52 eV, and may change it by more where the two atoms aren't neighbours or leave their sites."}, "notes": ["Only the neutral defect was calculated, though in a crystal with a gap a charged one may cost less.", "An element's sites are numbered in the order in which the structure lists them.", "The values leave out spin–orbit coupling.", "The remaining notes are on the crystal's structure and ground state.", "The gap in r²SCAN is typically 20 to 30% too narrow, by our tests.", "With spin–orbit coupling a gap in r²SCAN is usually too narrow, so it needn't be nearer the real one than the gap without."], "caution": "The crystal's structure or ground state is in some doubt; see the notes after the results.", "values": {"energy_to_exchange_two_nearby_atoms_eV": null}, "structure": {"cell": {"a": 11.866, "b": 7.437, "c": 5.643}, "sites": [["Pb", "4a", 0, 0, 0], ["Pb", "4c", 0.2194, 0.25, 0.4924], ["Ti", "4c", 0.4015, 0.25, 0.9314], ["O", "4c", 0.0416, 0.25, 0.708], ["O", "4c", 0.4111, 0.25, 0.2548], ["O", "8d", 0.1672, 0.5589, 0.2909]], "relaxed_in": "r²SCAN", "starting_structure": "a calculated one from the Alexandria database"}, "ground_state": {"method": "r²SCAN", "program": "dft", "energy_above_hull_meV_per_atom": 104, "magnetic_order": "none"}, "notes_on_the_results": {"notes": ["Its energy isn't settled. Of the 70 atoms over 5.1 Å away, it moves 39 by more than the 0.5 Å that is allowed. The largest such move is O's 1.13 Å, so the supercell may be too small for it, or the crystal unstable. The crystal itself has a lower form, into which the defect lets it relax. With both atoms back on their own sites, the supercell of 112 atoms relaxes to 23 meV per atom under the crystal, or 2.56 eV in all. There O has moved furthest, by 0.79 Å, and to within 0.1 Å the space group is Pca2_1. In a supercell of 112 atoms that repeats every 13.5 Å, the calculation gave 1.17 eV for the exchange of Pb1–Ti (3.28 Å). The swap is set against the supercell relaxed without it, which lies 2.56 eV under the undistorted crystal. A lone swap's energy in this crystal may be very different, so nothing here counts as a value. A learned potential (PET-OMat) finds the crystal itself ready to distort, as DFT does, so DFT started from the undistorted crystal. Other minima weren't looked for, and one may be lower.", "The remaining notes are on the crystal's structure and ground state.", "Another structure of this formula, one built by analogy in space group P4_2/mbc, lies 84 meV per atom below the crystal."]}, "run_times": {"this_property": ["The learned potential PET-OMat, relaxations of a supercell with an antisite pair (112 atoms, 2 defect positions): 1.7 min on 16 vCPUs (Intel Xeon).", "r²SCAN relaxation in a fixed cell, 3 runs (112 atoms, 4 k-points): from 1.8 min (8 steps) to 4.0 min (24 steps) on 16 vCPUs (Intel Xeon), summing to 8.4 min.", "r²SCAN single point, 6 runs (112 atoms): from 56 s (2×2×2 k-mesh) to 99 s (4 k-points, spin-polarised) on 16 vCPUs (Intel Xeon), summing to 7.3 min.", "r²SCAN single point, 2 runs (28 atoms): 15 s (16 k-points) and 37 s (32 k-points) on 4 vCPUs (Intel Xeon).", "Together these used 4.7 vCPU-hours.", "Its runs, timed or not, include those on the perfect crystal."]}}